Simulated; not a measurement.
{"material": "amorphous SiO₂/largely crystalline HfO₂ with an oxide layer of Ho", "family": "dipole layers between amorphous silica and largely crystalline hafnia", "design": {"dopant": "Ho", "codopant": null, "share": 50}, "added_cations_1e14_per_cm2": {"Ho": 7.26}, "method": "Learned potentials made this structure. NEP89 quenched the two films, and PET-MAD relaxed them, and then, with every mass set to 25 u, melted the middle of the stack at 5000 K, held it at 3200 K for 4.5 ps, cooled it to 1400 K in 9 ps and then to 100 K, and relaxed it. r²SCAN in our DFT code at 500 eV (PAW, Γ point, dipole correction) then relaxed it for up to 12 steps, towards 0.12 eV/Å. Atoms tagged 0 stayed where the potentials put them, and those tagged 2 moved as one body. The undoped stacks' and crystalline oxides' values were calculated beforehand in our DFT code, with the same PAW files. A threshold shift is the vacuum step of a blank, which is the same stack with a layer of HfO₂, less this stack's. The learned potential is poor for open 4f shells, so it melted Y in place of Ho, and only the DFT relaxation tells the two apart. There Ho is trivalent, with its 4f electrons held in the core, so their levels are left out of the gap.", "check_against_measurements": "This method missed its check: for six elements, differences between mean shifts were 0.32 V off, where 0.25 was allowed and predicting no change gives 0.44. That supports a large change's direction, and not its size. The other quantities are unchecked. No measured shift was compared for Ho.", "limits": "There is no silicon channel, gate metal or fixed charge, and the layer was put at the interface by hand. The potentials have no explicit long-range electrostatics. PET-MAD's energies favour large dipoles more than r²SCAN's do, so it probably exaggerates differences between layers. The slab's free faces can set its gap. The melt's height is fixed by an assumed volume for each oxide, which the added thickness mostly repeats.", "note": "This is one small glass. Its step scatters from glass to glass by 0.6 to 1.2 V, depending on the layer, so only the mean of many is a prediction. A state's shares are as our DFT code divides it among the atoms, and another division would give other shares.", "caution": "Some of these results are doubtful; see the notes after them.", "zero_of_the_shifts": "The blank only adds HfO₂ to HfO₂, which should shift nothing, yet its vacuum step lies 0.26 ± 0.05 V from that of the stack with no layer, for an unknown cause. So the zero of these shifts is unsure by about that much, and those from the blank were mostly more negative than the measured ones.", "threshold_shift_of_all_cells_V": {"mean": -0.288, "standard_error": 0.065, "cells": 128, "mean_from_the_stack_with_no_layer": -0.023}, "r2SCAN": {"vacuum_step_hafnia_less_silica_eV": -0.745, "slab_gap_eV": 4.298, "highest_filled_state_shares": {"O": 0.94, "Si": 0.0, "Hf": 0.06, "Ho": 0.0}, "lowest_empty_state_shares": {"O": 0.54, "Si": 0.03, "Hf": 0.36, "Ho": 0.06}, "threshold_shift_V": -0.345, "largest_force_left_eV_per_angstrom": 0.094, "dopants": {"Ho": {"effective_coordination_number": 5.03, "oxygen_bond_angstrom": 2.218, "share_of_its_oxygens_on_Si": 0.32, "share_of_its_oxygens_on_Hf": 0.68}}, "Si_O_Si_bridges": 44, "oxygens_on_one_Si": 8, "O_O_bonds": 0}, "structure_from_the_learned_potentials": {"cell_angstrom": [10.5, 10.5, 29.0], "elements": "O O O Si O O Si Si O O O O O O Si O O Si Si O O O Si O O Si Si Si Si O O O Si Si O O O O O O O O O Si O Si O O O O O O Si Si Si O Si O Si O Si O O Si O Si Si O O O O O O O Hf Hf O O O Hf O O O Hf O Hf Hf O O O O Hf O Hf O O Hf O Hf O Hf O O Hf O Hf O O O O O O Hf O O O O Hf Hf Hf O O O O O Hf O Hf O O O Hf Hf Hf O O Hf O Hf O O O O O O O O Ho O O O O O Ho Ho Ho Ho Ho O Ho O Ho O O", "tags": "01010100010011000111100111110000001010000111001100110011100000001111001121211112211112222111111121111222212212222111221122211112121121122122112111111111111111111111", "positions_angstrom": [[1.491, 1.993, 8.716], [2.309, 4.108, 10.357], [9.067, 2.102, 5.21], [5.541, 8.088, 11.56], [9.126, 8.83, 7.368], [2.457, 5.058, 13.061], [10.117, 4.784, 8.092], [3.852, 3.66, 6.379], [1.049, 8.034, 7.434], [4.375, 4.837, 14.677], [8.272, 7.332, 5.367], [5.706, 0.946, 7.937], [7.374, 2.169, 9.606], [0.268, 10.162, 8.877], [5.2, 6.271, 6.994], [8.322, 10.027, 5.172], [3.523, 3.583, 7.939], [0.68, 0.964, 9.675], [1.912, 4.025, 11.948], [0.313, 4.152, 12.094], [8.707, 8.901, 11.647], [2.605, 4.09, 5.467], [10.39, 8.672, 8.37], [1.658, 0.487, 10.938], [9.21, 6.24, 11.621], [8.44, 2.183, 10.818], [7.643, 10.014, 11.247], [9.597, 4.742, 11.215], [1.323, 4.971, 5.841], [8.034, 4.657, 5.564], [4.728, 7.453, 5.988], [4.507, 6.543, 8.441], [7.152, 0.854, 8.688], [3.943, 8.838, 6.284], [2.658, 7.872, 10.162], [4.949, 4.838, 6.289], [10.053, 4.721, 9.669], [9.481, 3.463, 7.388], [6.614, 1.457, 5.491], [8.233, 0.871, 7.469], [0.058, 4.29, 5.102], [7.421, 10.084, 9.65], [2.361, 2.525, 12.472], [3.875, 7.896, 9.135], [1.112, 4.947, 7.469], [1.286, 8.006, 5.822], [9.92, 1.757, 10.303], [3.67, 1.996, 10.186], [4.82, 10.1, 5.857], [6.773, 6.34, 7.255], [8.413, 3.658, 11.455], [10.104, 7.803, 9.708], [9.26, 3.594, 5.771], [5.319, 1.043, 6.347], [2.756, 2.975, 9.22], [10.426, 8.818, 16.795], [2.999, 1.333, 11.518], [9.29, 6.03, 7.452], [9.034, 8.709, 5.743], [0.013, 8.662, 5.094], [8.076, 6.075, 6.371], [2.578, 8.879, 5.433], [1.52, 6.485, 5.344], [8.101, 0.973, 5.846], [6.313, 9.53, 12.029], [2.752, 5.012, 14.71], [9.776, 7.727, 11.293], [0.397, 8.099, 12.375], [3.565, 8.89, 7.863], [4.25, 2.17, 5.951], [2.225, 3.672, 15.529], [8.01, 0.981, 11.839], [6.867, 5.4, 23.2], [7.626, 5.549, 18.077], [4.155, 5.637, 23.3], [3.27, 8.64, 19.412], [7.908, 2.049, 17.821], [2.3, 6.396, 15.372], [10.312, 5.345, 17.569], [4.271, 1.734, 23.339], [8.179, 0.285, 23.342], [1.845, 0.481, 16.379], [10.11, 6.783, 15.297], [9.174, 2.046, 19.348], [6.929, 0.122, 16.044], [6.936, 7.327, 22.513], [1.372, 3.593, 21.731], [5.233, 7.35, 23.733], [10.452, 3.517, 23.319], [6.436, 1.922, 14.246], [4.856, 8.367, 15.385], [7.954, 1.887, 15.594], [1.679, 10.192, 19.648], [8.42, 9.002, 19.37], [8.328, 1.385, 21.035], [4.676, 7.211, 19.113], [9.529, 9.107, 23.135], [4.356, 9.721, 17.905], [3.881, 5.349, 19.402], [7.013, 6.553, 15.375], [1.204, 3.92, 18.171], [7.995, 8.085, 23.906], [8.282, 6.21, 21.369], [9.145, 5.136, 22.894], [5.662, 1.983, 21.906], [0.783, 10.297, 17.885], [2.685, 2.143, 22.258], [4.865, 5.424, 21.485], [3.387, 9.589, 21.21], [2.3, 5.049, 22.737], [2.949, 0.026, 23.499], [8.454, 9.04, 21.424], [6.357, 3.905, 21.752], [2.295, 3.884, 19.886], [7.13, 8.685, 17.946], [7.735, 3.784, 20.044], [10.228, 6.796, 23.379], [4.144, 8.964, 22.969], [0.96, 6.911, 16.823], [6.068, 0.204, 17.87], [4.602, 3.684, 23.814], [5.463, 0.044, 23.46], [7.99, 3.324, 22.798], [2.33, 5.563, 17.927], [2.378, 6.978, 20.276], [9.053, 5.532, 19.528], [6.769, 10.486, 19.728], [9.356, 1.829, 22.676], [6.876, 3.655, 16.132], [0.177, 0.379, 23.287], [4.966, 5.01, 17.663], [6.435, 3.697, 18.275], [6.799, 0.144, 21.834], [3.214, 9.502, 15.917], [9.511, 0.055, 18.881], [2.848, 7.377, 23.195], [1.658, 0.247, 21.766], [1.911, 9.145, 14.396], [1.264, 6.854, 21.988], [5.769, 8.798, 21.566], [0.333, 1.823, 21.122], [0.053, 5.25, 21.327], [0.806, 8.823, 22.102], [10.173, 3.79, 19.446], [5.214, 3.792, 19.869], [4.323, 8.068, 12.647], [3.793, 0.268, 12.356], [5.698, 10.398, 14.112], [9.553, 0.591, 14.894], [4.128, 0.671, 15.25], [2.217, 8.481, 17.579], [5.165, 8.404, 10.035], [6.408, 6.843, 12.014], [5.459, 6.604, 13.978], [0.718, 1.99, 15.253], [10.228, 8.895, 14.593], [8.624, 5.249, 15.954], [2.412, 8.888, 12.106], [5.265, 2.062, 17.63], [4.83, 2.838, 15.603], [9.481, 3.27, 15.352], [5.898, 7.098, 17.213], [0.417, 2.01, 17.746], [9.614, 7.424, 19.268]]}, "structure_after_r2SCAN": {"cell_angstrom": [10.5, 10.5, 29.0], "elements": "O O O Si O O Si Si O O O O O O Si O O Si Si O O O Si O O Si Si Si Si O O O Si Si O O O O O O O O O Si O Si O O O O O O Si Si Si O Si O Si O Si O O Si O Si Si O O O O O O O Hf Hf O O O Hf O O O Hf O Hf Hf O O O O Hf O Hf O O Hf O Hf O Hf O O Hf O Hf O O O O O O Hf O O O O Hf Hf Hf O O O O O Hf O Hf O O O Hf Hf Hf O O Hf O Hf O O O O O O O O Ho O O O O O Ho Ho Ho Ho Ho O Ho O Ho O O", "tags": "01010100010011000111100111110000001010000111001100110011100000001111001121211112211112222111111121111222212212222111221122211112121121122122112111111111111111111111", "positions_angstrom": [[1.491, 1.993, 8.716], [2.355, 4.101, 10.335], [9.067, 2.102, 5.21], [5.607, 7.996, 11.399], [9.126, 8.83, 7.368], [2.515, 5.042, 13.002], [10.117, 4.784, 8.092], [3.852, 3.66, 6.379], [1.049, 8.034, 7.434], [4.634, 4.898, 14.377], [8.272, 7.332, 5.367], [5.706, 0.946, 7.937], [7.366, 2.134, 9.654], [0.265, 10.154, 8.891], [5.2, 6.271, 6.994], [8.322, 10.027, 5.172], [3.523, 3.583, 7.939], [0.691, 0.958, 9.683], [1.99, 3.994, 11.92], [0.39, 4.034, 12.049], [8.804, 8.85, 11.608], [2.605, 4.09, 5.467], [10.39, 8.672, 8.37], [1.693, 0.503, 10.924], [9.398, 6.196, 11.676], [8.447, 2.132, 10.862], [7.71, 9.902, 11.16], [9.663, 4.679, 11.228], [1.323, 4.971, 5.841], [8.034, 4.657, 5.564], [4.728, 7.453, 5.988], [4.507, 6.543, 8.441], [7.152, 0.854, 8.688], [3.943, 8.838, 6.284], [2.632, 7.826, 10.099], [4.949, 4.838, 6.289], [10.045, 4.678, 9.665], [9.481, 3.463, 7.388], [6.614, 1.457, 5.491], [8.233, 0.871, 7.469], [0.058, 4.29, 5.102], [7.474, 10.041, 9.579], [2.468, 2.492, 12.47], [3.855, 7.886, 9.106], [1.112, 4.947, 7.469], [1.286, 8.006, 5.822], [9.917, 1.719, 10.318], [3.709, 1.994, 10.133], [4.82, 10.1, 5.857], [6.773, 6.34, 7.255], [8.463, 3.61, 11.505], [10.122, 7.75, 9.671], [9.26, 3.594, 5.771], [5.319, 1.043, 6.347], [2.765, 2.963, 9.205], [10.84, 9.134, 16.551], [3.076, 1.299, 11.46], [9.29, 6.03, 7.452], [9.034, 8.709, 5.743], [0.013, 8.662, 5.094], [8.076, 6.075, 6.371], [2.578, 8.879, 5.433], [1.52, 6.485, 5.344], [8.101, 0.973, 5.846], [6.379, 9.412, 11.928], [3.038, 5.179, 14.579], [9.907, 7.694, 11.278], [0.556, 8.169, 12.28], [3.565, 8.89, 7.863], [4.25, 2.17, 5.951], [2.498, 3.942, 15.55], [8.016, 0.864, 11.825], [7.417, 5.625, 22.799], [8.133, 5.795, 17.708], [4.705, 5.862, 22.899], [3.812, 8.869, 19.042], [8.412, 2.26, 17.46], [2.692, 6.633, 15.13], [10.784, 5.51, 17.182], [4.821, 1.959, 22.939], [8.729, 0.51, 22.941], [2.406, 0.758, 16.025], [10.503, 7.074, 15.099], [9.714, 2.276, 18.972], [7.518, 0.285, 15.702], [7.486, 7.552, 22.113], [1.923, 3.818, 21.33], [5.783, 7.575, 23.332], [11.003, 3.742, 22.918], [6.92, 2.141, 13.985], [5.347, 8.574, 15.031], [8.469, 2.136, 15.298], [2.245, 10.463, 19.277], [9.026, 9.178, 18.975], [8.847, 1.633, 20.649], [5.205, 7.432, 18.728], [10.079, 9.332, 22.734], [4.9, 9.916, 17.526], [4.385, 5.574, 19.037], [7.452, 6.716, 15.028], [1.749, 4.144, 17.72], [8.545, 8.31, 23.506], [8.832, 6.435, 20.968], [9.695, 5.362, 22.493], [6.212, 2.208, 21.506], [1.319, 10.596, 17.548], [3.235, 2.368, 21.857], [5.415, 5.649, 21.084], [3.949, 9.826, 20.809], [2.851, 5.274, 22.336], [3.5, 0.251, 23.098], [9.004, 9.265, 21.024], [6.907, 4.13, 21.351], [2.842, 4.081, 19.465], [7.697, 8.881, 17.585], [8.28, 4.013, 19.638], [10.778, 7.022, 22.979], [4.694, 9.188, 22.568], [1.339, 7.202, 16.617], [6.617, 0.392, 17.52], [5.152, 3.909, 23.413], [6.013, 0.269, 23.059], [8.54, 3.549, 22.397], [2.77, 5.868, 17.64], [2.938, 7.216, 19.905], [9.62, 5.712, 19.142], [7.333, 10.682, 19.337], [9.906, 2.054, 22.276], [7.355, 3.898, 15.789], [0.727, 0.604, 22.886], [5.451, 5.224, 17.287], [6.944, 3.93, 17.917], [7.349, 0.369, 21.433], [3.692, 9.707, 15.587], [10.067, 0.275, 18.597], [3.398, 7.602, 22.794], [2.208, 0.472, 21.365], [2.22, 9.303, 14.204], [1.815, 7.079, 21.587], [6.32, 9.023, 21.166], [0.868, 2.053, 20.721], [0.596, 5.474, 20.918], [1.357, 9.048, 21.702], [10.732, 3.993, 19.052], [5.737, 4.001, 19.494], [4.39, 7.838, 12.45], [3.938, 0.214, 12.182], [6.283, 10.582, 13.914], [10.033, 0.841, 14.571], [4.677, 0.862, 14.928], [2.692, 8.761, 17.237], [5.161, 8.448, 9.931], [6.567, 6.793, 11.768], [5.768, 6.665, 13.804], [1.191, 2.18, 14.899], [10.558, 9.142, 14.399], [9.1, 5.465, 15.614], [2.599, 8.87, 12.021], [5.806, 2.247, 17.276], [5.363, 3.002, 15.29], [9.964, 3.496, 15.017], [6.45, 7.32, 16.896], [0.865, 2.2, 17.358], [10.272, 7.608, 18.813]]}, "notes_on_the_results": {"known_limit": "Where our DFT code holds a lanthanide's 4f shell in the core, it uses pslibrary's PAW files with an added f projector. That projector was set by agreement with VASP, so a repeat in VASP isn't wholly independent. "}, "run_times": ["melt and quench of 2 cells with the learned potential PET-MAD, 64 runs (164 atoms): 2,412 to 5,199 s each on 4 vCPUs (AMD EPYC, Intel Xeon).", "r²SCAN relaxation in our DFT code, 128 runs (164 atoms): 117 to 1,041 s each on 16 vCPUs (AMD EPYC, Intel Xeon).", "HSE06 single point in our DFT code, 4 runs (164 atoms): 493 to 879 s each on 16 vCPUs (AMD EPYC, Intel Xeon)."]}